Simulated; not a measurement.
{"formula": "MgAl2TiO6", "space_group": "R3", "property": "elastic stiffness", "method": {"name": "r²SCAN, from the stresses under strains of about 1% with the atoms relaxed, at 0 K", "program": "dft", "known_error": "In our tests of r²SCAN on semiconductors and insulators without moments, the bulk modulus was typically 6% from the measured one (167 crystals), and the shear modulus 4%, mostly too high (57)."}, "notes": ["The constants are the independent ones, in Voigt's notation, with x along a and y in the plane of a and b.", "The first three moduli are a polycrystal's, as Hill's means of Reuss's and Voigt's bounds, and they give the sound speeds and the Debye temperature. The hydrostatic bulk modulus is a single crystal's, in the limit of zero pressure. The minimum conductivity is Cahill's estimate of what vibrations alone would carry in the same solid fully disordered, at high temperature, and isn't the crystal's.", "An elastically stable crystal can still have unstable vibrations.", "The remaining notes are on the crystal's structure and ground state.", "In a wide-gap oxide of Ti, V, Nb, Ta, Mo or W, the gap in r²SCAN is typically 0 to 15% below the measured edge of absorption, by our tests."], "values": {"bulk_modulus_GPa": 218, "shear_modulus_GPa": 118, "young_modulus_GPa": 300, "poisson_ratio": 0.27, "elastically_stable": true, "elastic_constants_GPa": {"C11": 409, "C12": 170, "C13": 111, "C33": 368, "C44": 109, "C14": 21.7, "C15": 4.1}, "density_g_per_cm3": 3.98, "hydrostatic_bulk_modulus_GPa": 216, "bulk_modulus_bounds_GPa": [216, 219], "shear_modulus_bounds_GPa": [115, 121], "universal_anisotropy_index": 0.24, "bulk_over_shear_modulus": 1.84, "young_moduli_along_x_y_z_GPa": [318, 318, 325], "linear_compressibilities_along_x_y_z_per_TPa": [1.36, 1.36, 1.89], "longitudinal_sound_speed_km_per_s": 9.7, "transverse_sound_speed_km_per_s": 5.44, "mean_sound_speed_km_per_s": 6.06, "debye_temperature_K": 859, "minimum_lattice_thermal_conductivity_W_per_m_K": 2.6}, "structure": {"cell": {"a": 4.918, "c": 13.263}, "sites": [["Mg", "3a", 0, 0, 0], ["Al", "3a", 0, 0, 0.2132], ["Al", "3a", 0, 0, 0.7088], ["Ti", "3a", 0, 0, 0.5036], ["O", "9b", 0.03, 0.3474, 0.7814], ["O", "9b", 0.0552, 0.7004, 0.2782]], "relaxed_in": "r²SCAN", "starting_structure": "a calculated one from the Alexandria database"}, "ground_state": {"method": "r²SCAN", "program": "dft", "energy_above_hull_meV_per_atom": 46, "magnetic_order": "none"}, "run_times": {"this_property": ["r²SCAN relaxation in a fixed cell for the elastic constants, 4 runs (10 atoms, 6×6×6 k-mesh, 5 steps): 18 to 26 s each on 16 vCPUs (AMD EPYC), summing to 83 s."]}}